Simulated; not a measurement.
{"formula": "Mn3GeO6", "space_group": "R3", "property": "magnetic ordering temperature, exchange couplings and magnons", "method": {"name": "r²SCAN linear response, with a classical Monte Carlo", "program": "The DFT code and UppASD 6.0.2"}, "notes": ["These values belong to the calculated collinear order, which may well not be the real one, and another order would have others.", "The spins are turned slightly, with all the electrons free to relax, and the energy is mapped on E = −Σ J e·e over pairs of unit vectors, so a positive J favours parallel spins.", "The response leaves out the U with which the crystal was relaxed.", "The model leaves out anisotropy, which can hold a collinear order against a small gain.", "The Curie–Weiss temperature is much rougher than an ordering temperature, and can have the wrong sign where couplings compete.", "A coupling's neighbours are the number of such pairs that an atom of its first site has, on average.", "An element's sites are numbered as they come in the structure.", "The remaining notes are on the crystal's structure and ground state.", "In our tests on oxides, the gap in r²SCAN with a U missed measured ones by 0.5 eV on average, and was about as often too wide as too narrow.", "r²SCAN+U can choose the wrong magnetic order, or give one to a crystal that really has none."], "caution": "Some of these results are doubtful; see the notes after them.", "values": {"curie_temperature_K": null, "mean_field_temperature_K": null, "curie_weiss_temperature_K": -266, "model_keeps_the_order": false, "magnon_bandwidth_meV": null, "mean_spins_with_what_they_induce_μB": {"Mn1": 3.08, "Mn2": 4.85, "Mn3": 4.77}, "chief_couplings": [{"pair": "Mn1–Mn2", "distance_Å": 2.93, "neighbours": 1, "spins": "opposed", "J_meV": -6.3}, {"pair": "Mn1–Mn2", "distance_Å": 3.43, "neighbours": 3, "spins": "opposed", "J_meV": -12.7}, {"pair": "Mn1–Mn2", "distance_Å": 5.81, "neighbours": 3, "spins": "opposed", "J_meV": -1.2}, {"pair": "Mn1–Mn2", "distance_Å": 5.81, "neighbours": 3, "spins": "opposed", "J_meV": 0.0}, {"pair": "Mn2–Mn3", "distance_Å": 3.02, "neighbours": 3, "spins": "opposed", "J_meV": -14.9}, {"pair": "Mn2–Mn3", "distance_Å": 3.93, "neighbours": 1, "spins": "opposed", "J_meV": 0.15}, {"pair": "Mn1–Mn3", "distance_Å": 3.58, "neighbours": 3, "spins": "parallel", "J_meV": -5.7}, {"pair": "Mn1–Mn3", "distance_Å": 3.93, "neighbours": 3, "spins": "parallel", "J_meV": 3.1}]}, "structure": {"cell": {"a": 5.023, "c": 14.259}, "sites": [["Mn", "3a", 0, 0, 0], ["Mn", "3a", 0, 0, 0.2052], ["Mn", "3a", 0, 0, 0.4805], ["Ge", "3a", 0, 0, 0.6836], ["O", "9b", 0.0159, 0.6316, 0.2657], ["O", "9b", 0.0429, 0.3437, 0.7487]], "relaxed_in": "r²SCAN+U (U = 1.7 eV on Mn)", "starting_structure": "a calculated one from the Alexandria database"}, "ground_state": {"method": "r²SCAN+U", "program": "dft", "energy_above_hull_meV_per_atom": 25, "magnetic_order": "ferrimagnetic"}, "notes_on_the_results": {"notes": ["In this calculation it is an insulator.", "All of one atom's couplings add up to: Mn1 +40.4, Mn2 +84.5, Mn3 +35.5 meV. In such a sum each counts as positive where it favours this order. The model fades them out between 7 and 14 Å, and each sum is of the faded ones, though the chief couplings are given whole. In the model, parallel spins lie 60 meV per spin above this order, with the structure held.", "Cooled in UppASD, the model ends in another collinear order, 4.6 meV per spin below this order. That gain is 14.6% of the cooled state's energy. In that state the Mn1–Mn2 pairs at 2.93 Å that are opposed in this order have a mean cosine of +1.00, and the Mn1–Mn3 pairs at 3.58 Å that are parallel in this order have a mean cosine of −1.00.", "In a classical Monte Carlo (UppASD) the cooled state orders at 152 K, against 246 K in mean field. Since that state isn't the collinear order that was calculated, neither of its temperatures is given as a value. Couplings from small turns may not hold so far from the calculated order, so they suggest only that turning some spins would lower it. In a ferrimagnet the Curie–Weiss temperature describes only the susceptibility far above the transition, and says little about the transition itself.", "The response is on a k-mesh of 200 points, with a smearing of 0.05 eV.", "With the same couplings, quantum spins that all had one S would have mean-field and Curie–Weiss temperatures (S + 1)/S times as large as these classical ones. But the model's moments differ in size, and if the real spins do too, no such factor holds.", "For Cr, Mn, Fe and Ni, r²SCAN's couplings are usually too strong (judging by Alaei et al., arXiv:2504.15764). Classical spins order too low, which partly hides that in the temperature."]}, "run_times": {"this_property": ["r²SCAN single point (10 atoms, 162 k-points, spin-polarised, light settings): 14 s on 4 vCPUs (AMD EPYC).", "r²SCAN single point with exchange couplings (10 atoms, 200 k-points, spin-polarised): 13 min on 4 vCPUs (Intel Xeon).", "UppASD, classical Heisenberg Monte Carlo temperature scan with the model's ground state (3 spins and 504 couplings per cell, supercells of some thousands of spins): 2.9 min on 2 vCPUs (AMD EPYC).", "Together these used 58 vCPU-minutes."]}}